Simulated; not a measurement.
{"formula": "CaCu4As2", "space_group": "P4_2/mnm", "property": "electric field gradients and quadrupole couplings", "method": {"name": "r²SCAN", "program": "dft", "known_error": "In our tests on 74 crystals, 83 quadrupole couplings of various elements lay typically 10% from the measured ones, and within 25% four times in five, though small ones can be far off."}, "notes": ["The gradients are for atoms at rest. Vzz is the tensor's principal value of largest size. A coupling is the size of eQVzz/h, for the isotope's tabulated quadrupole moment Q (Stone, IAEA, INDC(NDS)-0833, 2021)."], "caution": "Some of these results are doubtful; see the notes after them.", "values": {"sites": {"Ca": {"Vzz_1e21_V_per_m2": -1.2, "asymmetry": 0.19, "isotope": "43Ca", "quadrupole_coupling_size_MHz": 1.18, "highest_NQR_line_MHz": 0.252}, "Cu": {"Vzz_1e21_V_per_m2": 1.05, "asymmetry": 0.1, "Vzz_axis": "at right angles to c", "isotope": "63Cu", "quadrupole_coupling_size_MHz": 5.56, "highest_NQR_line_MHz": 2.78}, "As": {"Vzz_1e21_V_per_m2": -14.0, "asymmetry": 0.58, "isotope": "75As", "quadrupole_coupling_size_MHz": 105, "highest_NQR_line_MHz": 55.6}}}, "structure": {"cell": {"a": 7.449, "c": 3.9}, "sites": [["Ca", "2a", 0, 0, 0], ["Cu", "8i", 0.1545, 0.5852, 0], ["As", "4f", 0.2818, 0.2818, 0]], "relaxed_in": "r²SCAN", "starting_structure": "a calculated one from the Alexandria database"}, "ground_state": {"method": "r²SCAN", "program": "dft", "energy_above_hull_meV_per_atom": 0, "magnetic_order": "none"}, "notes_on_the_results": {"notes": ["Among the atoms of Cu, Vzz lies along 4 different directions.", "By Löwdin's projections, Cu's d orbitals hold 9.77 electrons, and dxy + dx²−y² − (dxz + dyz)/2 − dz² is −0.03, with z along the axis of Vzz. These counts move charge from anions to cations, so they compare only between sites with like neighbours, and to about 0.03 electron. A positive imbalance makes Vzz more positive, but uneven p orbitals, which aren't counted, often outweigh it.", "At Ca and As, a coarser mesh of k-points may change the gradient by up to a quarter, or by 0.04 × 10²¹ V/m² where it is small."]}, "run_times": {"this_property": ["r²SCAN single point with electric field gradients (14 atoms, 882 k-points): 36 s on 16 vCPUs (Intel Xeon).", "r²SCAN single point with electric field gradients (14 atoms, 400 k-points): 72 s on 4 vCPUs (Intel Xeon).", "r²SCAN single point (14 atoms, 400 k-points): 1.7 min on 4 vCPUs (Intel Xeon).", "Together these used 21 vCPU-minutes."]}}